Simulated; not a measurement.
{"formula": "Sc2S", "space_group": "P4/nmm", "property": "relaxed structure and formation energy", "method": {"name": "r²SCAN", "program": "dft", "known_error": "On compounds other than oxides and halides in our tests, it missed measured formation enthalpies by 0.06 eV per atom and volumes by 1.6% on average. Its competing phases and elements may have used any of our builds. Put on one zero, their energies agreed within 0.13 meV per atom in nine of ten, but about one magnetic run in fifty ended in another state."}, "notes": ["The hull is built from a list of measured and predicted phases of these elements, in the same method. Most of those were relaxed by a learned potential and then loosely by DFT, which in a few left the potential's cell as it was.", "In our tests the cohesive energies of 22 transition metals missed by 0.4 eV per atom on average, and a compound carries its elements' errors in proportion.", "The states at the Fermi level are averaged over about 0.1 eV.", "A label such as Sc1 counts that element's sites, in the structure's order.", "The formation energy is relative to hcp Sc (ferromagnetic in r²SCAN, unlike the real metal; the moments lower that metal by about 40 meV per Sc atom) and orthorhombic S₈."], "caution": "Some of these results are doubtful; see the notes after them.", "values": {"formation_energy_eV_per_atom": -1.395, "energy_above_hull_meV_per_atom": 21, "cohesive_energy_eV_per_atom": 5.06, "band_gap_eV": 0.0, "states_at_fermi_level_per_eV_per_atom": 0.45, "unenhanced_sommerfeld_coefficient_mJ_per_K2_per_mol_of_atoms": 1.07, "density_g_per_cm3": 3.28, "volume_Å3_per_atom": 20.61, "magnetic_order": "ferromagnetic", "kind_of_order_is_decided_in_this_method": true, "net_moment_μB_per_formula_unit": 0.37, "dimensions_of_bonding": 3, "is_polar": false, "nearest_neighbours_Å": {"Sc–S": 2.54}, "neighbours": {"Sc1": "1 S at 2.54 Å and 12 Sc (4 at 3.14, 4 at 3.52 and 4 at 3.65 Å)", "Sc2": "5 S (1 at 2.56 and 4 at 2.59 Å) and 12 Sc (4 at 3.52, 4 at 3.65 and 4 at 3.74 Å)", "S": "6 Sc (1 at 2.54, 1 at 2.56 and 4 at 2.59 Å) [SSc₆ octahedron, angles 87 to 93°]"}, "lowest_mixture_of_other_formulas": [{"formula": "ScS", "space_group": "P6_3/mmc", "share_of_atoms": 0.667, "formation_energy_eV_per_atom": -2.123, "structure_is_by_analogy": true}, {"formula": "Sc", "share_of_atoms": 0.333}], "energy_above_that_mixture_meV_per_atom": 21}, "structure": {"origin_choice": 2, "cell": {"a": 3.65, "c": 9.279}, "sites": [["Sc", "2c", 0.25, 0.25, 0.0963], ["Sc", "2c", 0.25, 0.25, 0.6456], ["S", "2c", 0.25, 0.25, 0.3696]], "relaxed_in": "r²SCAN", "before_relaxation": {"source": "a calculated one from the Open Quantum Materials Database", "space_group": "P4/nmm", "origin_choice": 2, "cell": {"a": 3.649, "c": 9.3}, "sites": [["Sc", "2c", 0.25, 0.25, 0.0943], ["Sc", "2c", 0.25, 0.25, 0.6422], ["S", "2c", 0.25, 0.25, 0.3671]]}}, "notes_on_the_results": {"notes": ["DFT reaches this structure both by itself and after a learned potential has taken the relaxation's first steps. No distortion of lower symmetry was looked for, except any that an order of spins or orbitals brings, so the crystal may be unstable against one.", "Through its 1 S, Sc1 shares corners with 5 Sc (Sc–S–Sc 87 to 180°). Through its 5 S, Sc2 shares edges with 8 Sc, and corners with 9 Sc (Sc–S–Sc 87 to 180°).", "Learned potentials relaxed some other structures of this formula and put them higher, and DFT didn't calculate them, so one may still be lower.", "DFT often gives a metal weak moments that the real one lacks, so this one's may not be real."]}, "run_times": {"relaxation_and_ground_state": ["The learned potential PET-MAD, first guess at the structure, which DFT may not use (6 atoms): 11 s on 4 vCPUs (AMD EPYC).", "r²SCAN single point, 11 runs: from 6 s (6 atoms, 256 k-points, light settings) to 41 s (12 atoms, 128 k-points, spin-polarised, light settings) on 4 vCPUs (AMD EPYC), summing to 3.6 min.", "r²SCAN single point (12 atoms, 128 k-points, spin-polarised, light settings): 13 s on 16 vCPUs (AMD EPYC).", "r²SCAN relaxation (6 atoms, 294 k-points, spin-polarised, 8 steps): 13 s on 16 vCPUs (AMD EPYC).", "r²SCAN relaxation, 2 runs (6 atoms): 11 s (128 k-points, spin-polarised, 4 steps) and 11 s (294 k-points, 6 steps) on 4 vCPUs (AMD EPYC).", "r²SCAN single point with band energies (6 atoms, 726 k-points, bands at 178 k-points, spin-polarised): 11 s on 16 vCPUs (AMD EPYC).", "Together these used 27 vCPU-minutes."]}}